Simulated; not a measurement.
{"material": "amorphous Al₀.₇Er₀.₃O₁.₅ on GaAs", "family": "amorphous insulators on silicon, germanium and other cubic channels", "design": {"channel": "GaAs", "host": "Al", "guest": "Er", "share": 0.3, "nitrogen": 0}, "what": "one periodic stack of amorphous Al₀.₇Er₀.₃O₁.₅ and GaAs(001), with two interfaces", "formula": "Al42Er18Ga48As40O102", "method": "A stack is periodic, with two abrupt interfaces on GaAs(001), and has no native oxide, interlayer, hydrogen or fixed charge. Both of the channel's faces end in Ga. The insulator has just enough extra anions to take the electrons of the faces' cut bonds. The insulator was melted and quenched between the faces by the learned potential PET-MAD, with every mass set to 25 u, under restraints that keep the channel whole, its back bonds free of anions, the anions apart and the film unpolarised. Then r²SCAN relaxed it for up to about eight steps at one k-point, with the channel's inner planes held, and lined up the two sides by the potentials at their atoms. The insulator's edges are medians over 6 cells of the glass alone, which PET-MAD quenched and r²SCAN relaxed. They are from PBE0 with 1/ε∞ of exact exchange, in one snapshot of PET-MAD's zero-point and 300 K vibrations. The channel's edges are HSE06's at r²SCAN's lattice, with the valence edge raised as spin–orbit coupling raises r²SCAN's. The code is our DFT code, but for the channel's lattice and spin–orbit shift and the glass's ε∞, which are VASP's.", "check_against_measurements": {"summary": "This method failed its check, against internal photoemission from one group on 12 channels and photoemission from seven groups on silicon. Between channels, a change in the insulator's conduction edge over the channel's valence edge was 0.68 eV off (root mean square), where 0.5 was allowed and predicting no change gives 0.70. A change of insulator was 0.69 eV off for electrons, against 0.64, and 0.87 for holes, against 0.92. Without silica, both were about twice as far off as predicting no change. Against internal photoemission, the conduction edges of insulators other than silica lay 0.5 eV too low on silicon, on average, and 0.5 eV too high on germanium. Barriers for holes were 0.7 eV too high on average, and Al₂O₃'s and HfO₂'s on silicon 0.9 to 2.3 eV too high. Nine of the alloy channels weren't compared, SiGe among them. The channel's gap, which the barrier for electrons subtracts, is unchecked, as are the density, the permittivity and the bonds.", "properties": {}}, "known_limit": "Where our DFT code holds a lanthanide's 4f shell in the core, it uses pslibrary's PAW files with an added f projector. That projector was set by agreement with VASP, so a repeat in VASP isn't wholly independent.", "caveats": ["The potential feels no long-range field, and it sets where the ions near the interface end up, and so the interface's dipole. Melting eight pairs again in r²SCAN moved their mean barriers by up to 0.7 eV, and the standard errors leave that out.", "A stack has a gap if r²SCAN gives it over 0.3 eV at its one k-point. The others are averaged in, and the mean is unsound if they are the majority.", "The learned potential treated Er as Y. DFT has Er with its 4f shell in the core, so the edges leave out any 4f levels.", "By our own rule, a cell is partly crystallised if its cations' strongest Bragg peak is over half a perfect crystal's. Glassy ones have 0.15 to 0.4 of it, and some lie between.", "The hybrid's gaps of these glasses can miss those of real films by about 2 eV either way. Silica's is 9.9 eV against a measured 8.9 (Afanas'ev and Stesmans, 2000)."], "against_photoemission": "This very pair wasn't compared. In the check's Al₂O₃ on GaAs, the insulator's conduction edge over the channel's valence edge is 0.12 eV below one group's measured value, and the barrier for holes is 1.19 eV above what follows from that group's gap of the insulator. This design may miss by another amount.", "this_stack": {"electron_barrier_ev": 2.171, "hole_barrier_ev": 3.222, "r2scan_gap_at_one_k_point_ev": 1.728}, "mean_of_all_stacks": {"electron_barrier_ev": 2.06, "hole_barrier_ev": 3.333, "percent_with_a_gap": 100.0}, "partly_crystallised": false, "strongest_bragg_peak_of_the_cations": 0.172, "mean_atom_of_the_channel_faces": {"bonds_to_insulator_anions": 2.0, "bonds_to_insulator_cations": 0.188, "bonds_along_the_face": 0.0, "share_with_under_four_bonds": 0.0}, "largest_force_left_ev_angstrom": 0.061, "quench_ps": 13.8, "structure_from_learned_potential": {"lattice_angstrom": [[11.336, 0.0, 0.0], [0.0, 11.336, 0.0], [0.0, 0.0, 32.402]], "sites_fractional": [["Ga", 0.9625, 0.9646, 0.43], ["Ga", 0.2436, 0.2523, 0.4383], ["Ga", 0.0251, 0.5282, 0.4384], ["Ga", 0.2274, 0.7372, 0.4358], ["Ga", 0.5367, 0.0186, 0.4419], ["Ga", 0.7183, 0.2465, 0.4343], ["Ga", 0.5413, 0.5493, 0.4412], ["Ga", 0.7431, 0.7515, 0.4191], ["As", 0.1287, 0.3826, 0.3947], ["As", 0.3751, 0.1194, 0.3989], ["As", 0.1225, 0.8753, 0.3916], ["As", 0.3801, 0.6309, 0.3975], ["As", 0.6127, 0.3861, 0.3923], ["As", 0.8702, 0.1319, 0.3956], ["As", 0.6199, 0.8925, 0.387], ["As", 0.8768, 0.6123, 0.3902], ["Ga", 0.0027, 0.2535, 0.3509], ["Ga", 0.2531, 0.0019, 0.3505], ["Ga", 0.9982, 0.7469, 0.3487], ["Ga", 0.2565, 0.5029, 0.3507], ["Ga", 0.4926, 0.2484, 0.3511], ["Ga", 0.7557, 0.0085, 0.3474], ["Ga", 0.4963, 0.7521, 0.3493], ["Ga", 0.7476, 0.4934, 0.348], ["As", 0.125, 0.125, 0.3061], ["As", 0.375, 0.375, 0.3061], ["As", 0.125, 0.625, 0.3061], ["As", 0.375, 0.875, 0.3061], ["As", 0.625, 0.125, 0.3061], ["As", 0.875, 0.375, 0.3061], ["As", 0.625, 0.625, 0.3061], ["As", 0.875, 0.875, 0.3061], ["Ga", 0.0, 0.0, 0.2624], ["Ga", 0.25, 0.25, 0.2624], ["Ga", 0.0, 0.5, 0.2624], ["Ga", 0.25, 0.75, 0.2624], ["Ga", 0.5, 0.0, 0.2624], ["Ga", 0.75, 0.25, 0.2624], ["Ga", 0.5, 0.5, 0.2624], ["Ga", 0.75, 0.75, 0.2624], ["As", 0.125, 0.375, 0.2187], ["As", 0.375, 0.125, 0.2187], ["As", 0.125, 0.875, 0.2187], ["As", 0.375, 0.625, 0.2187], ["As", 0.625, 0.375, 0.2187], ["As", 0.875, 0.125, 0.2187], ["As", 0.625, 0.875, 0.2187], ["As", 0.875, 0.625, 0.2187], ["Ga", 0.0, 0.25, 0.1749], ["Ga", 0.25, 0.0, 0.1749], ["Ga", 0.0, 0.75, 0.1749], ["Ga", 0.25, 0.5, 0.1749], ["Ga", 0.5, 0.25, 0.1749], ["Ga", 0.75, 0.0, 0.1749], ["Ga", 0.5, 0.75, 0.1749], ["Ga", 0.75, 0.5, 0.1749], ["As", 0.125, 0.125, 0.1312], ["As", 0.375, 0.375, 0.1312], ["As", 0.125, 0.625, 0.1312], ["As", 0.375, 0.875, 0.1312], ["As", 0.625, 0.125, 0.1312], ["As", 0.875, 0.375, 0.1312], ["As", 0.625, 0.625, 0.1312], ["As", 0.875, 0.875, 0.1312], ["Ga", 0.9969, 0.9996, 0.0881], ["Ga", 0.2534, 0.2462, 0.0863], ["Ga", 0.0005, 0.4961, 0.0854], ["Ga", 0.2566, 0.7479, 0.0857], ["Ga", 0.4955, 0.0033, 0.0885], ["Ga", 0.7535, 0.256, 0.0841], ["Ga", 0.5043, 0.497, 0.0843], ["Ga", 0.7571, 0.7476, 0.088], ["As", 0.1194, 0.3595, 0.0421], ["As", 0.3793, 0.1246, 0.0405], ["As", 0.1238, 0.874, 0.045], ["As", 0.3822, 0.6219, 0.037], ["As", 0.6406, 0.392, 0.0366], ["As", 0.8873, 0.1286, 0.0423], ["As", 0.6288, 0.8783, 0.0507], ["As", 0.8857, 0.633, 0.04], ["Ga", 0.0234, 0.2212, 0.9887], ["Ga", 0.2207, 0.0148, 0.0002], ["Ga", 0.0406, 0.7277, 0.996], ["Ga", 0.2385, 0.4865, 0.0005], ["Ga", 0.5287, 0.242, 0.9996], ["Ga", 0.7436, 0.0097, 0.0068], ["Ga", 0.5379, 0.7475, 0.0016], ["Ga", 0.7538, 0.5585, 0.9874], ["O", 0.6596, 0.5047, 0.6091], ["O", 0.6709, 0.9745, 0.9078], ["O", 0.2539, 0.458, 0.7274], ["Al", 0.2742, 0.7678, 0.6568], ["O", 0.12, 0.6409, 0.4584], ["Al", 0.358, 0.9062, 0.507], ["O", 0.9606, 0.0177, 0.8989], ["Er", 0.065, 0.1985, 0.7866], ["O", 0.1888, 0.6591, 0.899], ["Al", 0.7674, 0.474, 0.8934], ["Al", 0.6902, 0.4208, 0.5091], ["O", 0.913, 0.1736, 0.6223], ["O", 0.3508, 0.8184, 0.8991], ["Al", 0.8704, 0.856, 0.5003], ["O", 0.7803, 0.5274, 0.5347], ["Al", 0.8893, 0.0224, 0.633], ["O", 0.0348, 0.2198, 0.8542], ["O", 0.2677, 0.6306, 0.6789], ["O", 0.3382, 0.2713, 0.4842], ["O", 0.5014, 0.9047, 0.4848], ["O", 0.8333, 0.1506, 0.5169], ["O", 0.8193, 0.5152, 0.9401], ["O", 0.3618, 0.0407, 0.6072], ["Er", 0.6255, 0.3132, 0.6168], ["O", 0.0959, 0.473, 0.878], ["O", 0.7387, 0.9616, 0.7647], ["O", 0.0699, 0.0804, 0.7138], ["O", 0.2487, 0.0836, 0.8643], ["O", 0.8476, 0.8496, 0.4461], ["Al", 0.6786, 0.8175, 0.9307], ["Al", 0.4664, 0.7855, 0.8664], ["O", 0.7244, 0.8772, 0.5194], ["O", 0.1224, 0.5935, 0.9758], ["Er", 0.9563, 0.2781, 0.5019], ["O", 0.8085, 0.8058, 0.7141], ["Al", 0.3531, 0.5711, 0.7186], ["Al", 0.1539, 0.5288, 0.9264], ["O", 0.5511, 0.4722, 0.4905], ["O", 0.4789, 0.9244, 0.8412], ["O", 0.0569, 0.0249, 0.8106], ["O", 0.1264, 0.8835, 0.8709], ["O", 0.1837, 0.7562, 0.6126], ["Al", 0.7662, 0.1175, 0.7781], ["Er", 0.6701, 0.9436, 0.8425], ["O", 0.8438, 0.9364, 0.591], ["Al", 0.0417, 0.2093, 0.5933], ["O", 0.1613, 0.1402, 0.9693], ["O", 0.6606, 0.6855, 0.9694], ["O", 0.0441, 0.8122, 0.9464], ["O", 0.2564, 0.0256, 0.5069], ["O", 0.6137, 0.4514, 0.8863], ["O", 0.2818, 0.8874, 0.798], ["Er", 0.1847, 0.9698, 0.6084], ["Er", 0.9694, 0.7664, 0.5978], ["O", 0.4166, 0.8133, 0.6407], ["Er", 0.2213, 0.7022, 0.5468], ["Al", 0.6963, 0.6129, 0.5727], ["O", 0.7264, 0.4805, 0.7802], ["Al", 0.3314, 0.739, 0.7949], ["Al", 0.8551, 0.7197, 0.8597], ["Er", 0.0831, 0.8375, 0.8056], ["O", 0.6243, 0.0706, 0.5592], ["O", 0.4491, 0.2872, 0.7344], ["O", 0.61, 0.7015, 0.682], ["Al", 0.302, 0.3161, 0.7383], ["O", 0.8859, 0.6586, 0.7659], ["O", 0.5268, 0.8542, 0.9575], ["O", 0.502, 0.3918, 0.8032], ["O", 0.2578, 0.9083, 0.958], ["Al", 0.1231, 0.1948, 0.6836], ["O", 0.7993, 0.6831, 0.6059], ["Al", 0.0905, 0.0404, 0.865], ["Al", 0.9969, 0.3714, 0.8551], ["O", 0.9557, 0.6208, 0.6781], ["Er", 0.6107, 0.374, 0.7437], ["Er", 0.4088, 0.3892, 0.5364], ["O", 0.1739, 0.4171, 0.6252], ["O", 0.0098, 0.9281, 0.6465], ["O", 0.9819, 0.4316, 0.8047], ["Al", 0.5375, 0.3216, 0.9004], ["Er", 0.5876, 0.5502, 0.8272], ["O", 0.3701, 0.8496, 0.5568], ["Er", 0.4953, 0.1139, 0.7166], ["O", 0.78, 0.3504, 0.472], ["O", 0.0888, 0.1075, 0.5542], ["O", 0.0425, 0.5838, 0.5672], ["Al", 0.1273, 0.6109, 0.851], ["O", 0.4106, 0.2866, 0.8694], ["Er", 0.8518, 0.2318, 0.6959], ["Al", 0.7733, 0.7849, 0.7709], ["O", 0.1027, 0.8693, 0.5535], ["O", 0.505, 0.5296, 0.7198], ["O", 0.5985, 0.8853, 0.6073], ["Al", 0.5632, 0.8289, 0.6578], ["Al", 0.7012, 0.9435, 0.5706], ["O", 0.9963, 0.6856, 0.8431], ["Al", 0.7354, 0.9451, 0.7107], ["Al", 0.931, 0.5764, 0.5275], ["Al", 0.4021, 0.2703, 0.8142], ["O", 0.4236, 0.1197, 0.7974], ["O", 0.8059, 0.0424, 0.6776], ["O", 0.4346, 0.0641, 0.9271], ["O", 0.6108, 0.758, 0.8819], ["Al", 0.8626, 0.529, 0.799], ["O", 0.6274, 0.1381, 0.4671], ["O", 0.8893, 0.1934, 0.7599], ["O", 0.8518, 0.3627, 0.8722], ["O", 0.635, 0.717, 0.7729], ["O", 0.7898, 0.5798, 0.8495], ["O", 0.2542, 0.282, 0.7881], ["O", 0.8151, 0.8215, 0.8213], ["Al", 0.4444, 0.915, 0.5982], ["O", 0.5909, 0.6904, 0.5446], ["O", 0.394, 0.7056, 0.7452], ["O", 0.9861, 0.9612, 0.4874], ["O", 0.0485, 0.823, 0.7316], ["O", 0.2249, 0.9056, 0.6755], ["O", 0.5208, 0.1931, 0.6562], ["O", 0.2801, 0.7897, 0.486], ["O", 0.6434, 0.2096, 0.9018], ["Al", 0.94, 0.7199, 0.7193], ["O", 0.1446, 0.1582, 0.6309], ["Al", 0.137, 0.4523, 0.5748], ["O", 0.1235, 0.2013, 0.4766], ["Al", 0.2372, 0.1845, 0.5168], ["O", 0.9168, 0.7305, 0.5254], ["Al", 0.5891, 0.0891, 0.93], ["O", 0.7551, 0.1109, 0.8307], ["O", 0.6387, 0.3057, 0.5412], ["Al", 0.6049, 0.7827, 0.503], ["O", 0.2433, 0.4172, 0.9466], ["O", 0.805, 0.9104, 0.9674], ["Er", 0.3431, 0.2338, 0.6266], ["O", 0.2685, 0.2251, 0.6953], ["O", 0.4675, 0.2937, 0.9492], ["O", 0.6314, 0.1142, 0.9818], ["O", 0.199, 0.6643, 0.8064], ["O", 0.587, 0.9372, 0.6951], ["O", 0.4575, 0.3642, 0.599], ["O", 0.2791, 0.2567, 0.561], ["Al", 0.3995, 0.9173, 0.9373], ["Al", 0.5479, 0.6765, 0.7321], ["O", 0.9336, 0.2479, 0.9456], ["O", 0.8273, 0.7898, 0.9055], ["O", 0.6332, 0.69, 0.4578], ["Al", 0.0871, 0.9355, 0.6972], ["Al", 0.6828, 0.1624, 0.522], ["Er", 0.7519, 0.574, 0.6619], ["Al", 0.3506, 0.0086, 0.8272], ["Er", 0.1144, 0.4922, 0.6797], ["Al", 0.9198, 0.8959, 0.93], ["O", 0.259, 0.5121, 0.5461], ["O", 0.7341, 0.3809, 0.6795], ["O", 0.0306, 0.3159, 0.6939], ["O", 0.6687, 0.1791, 0.7392], ["Al", 0.1022, 0.9891, 0.5204], ["O", 0.4348, 0.6781, 0.8292], ["Er", 0.2989, 0.2134, 0.92], ["O", 0.976, 0.4765, 0.4892], ["Al", 0.1884, 0.8145, 0.9145], ["Er", 0.8421, 0.1779, 0.8934], ["O", 0.033, 0.3372, 0.5621]]}, "structure_after_r2scan": {"lattice_angstrom": [[11.336, 0.0, 0.0], [0.0, 11.336, 0.0], [0.0, 0.0, 32.402]], "sites_fractional": [["Ga", 0.9558, 0.9619, 0.4317], ["Ga", 0.236, 0.2495, 0.4422], ["Ga", 0.0198, 0.5261, 0.4413], ["Ga", 0.22, 0.7322, 0.4386], ["Ga", 0.5306, 0.0162, 0.4453], ["Ga", 0.7118, 0.2418, 0.4369], ["Ga", 0.5344, 0.5455, 0.4445], ["Ga", 0.7361, 0.7479, 0.421], ["As", 0.1253, 0.3815, 0.397], ["As", 0.3708, 0.1188, 0.4013], ["As", 0.1181, 0.873, 0.3937], ["As", 0.3758, 0.6294, 0.3993], ["As", 0.61, 0.3848, 0.3943], ["As", 0.8662, 0.1306, 0.3972], ["As", 0.6146, 0.8915, 0.3891], ["As", 0.8735, 0.6117, 0.392], ["Ga", 0.0009, 0.2522, 0.3518], ["Ga", 0.2511, 0.9998, 0.3515], ["Ga", 0.9961, 0.7454, 0.3494], ["Ga", 0.2543, 0.5012, 0.3516], ["Ga", 0.4905, 0.2468, 0.352], ["Ga", 0.7525, 0.0057, 0.3484], ["Ga", 0.4935, 0.7501, 0.3502], ["Ga", 0.7458, 0.4915, 0.3489], ["As", 0.125, 0.125, 0.3061], ["As", 0.375, 0.375, 0.3061], ["As", 0.125, 0.625, 0.3061], ["As", 0.375, 0.875, 0.3061], ["As", 0.625, 0.125, 0.3061], ["As", 0.875, 0.375, 0.3061], ["As", 0.625, 0.625, 0.3061], ["As", 0.875, 0.875, 0.3061], ["Ga", 0.0, 0.0, 0.2624], ["Ga", 0.25, 0.25, 0.2624], ["Ga", 0.0, 0.5, 0.2624], ["Ga", 0.25, 0.75, 0.2624], ["Ga", 0.5, 0.0, 0.2624], ["Ga", 0.75, 0.25, 0.2624], ["Ga", 0.5, 0.5, 0.2624], ["Ga", 0.75, 0.75, 0.2624], ["As", 0.125, 0.375, 0.2187], ["As", 0.375, 0.125, 0.2187], ["As", 0.125, 0.875, 0.2187], ["As", 0.375, 0.625, 0.2187], ["As", 0.625, 0.375, 0.2187], ["As", 0.875, 0.125, 0.2187], ["As", 0.625, 0.875, 0.2187], ["As", 0.875, 0.625, 0.2187], ["Ga", 0.0, 0.25, 0.1749], ["Ga", 0.25, 0.0, 0.1749], ["Ga", 0.0, 0.75, 0.1749], ["Ga", 0.25, 0.5, 0.1749], ["Ga", 0.5, 0.25, 0.1749], ["Ga", 0.75, 0.0, 0.1749], ["Ga", 0.5, 0.75, 0.1749], ["Ga", 0.75, 0.5, 0.1749], ["As", 0.125, 0.125, 0.1312], ["As", 0.375, 0.375, 0.1312], ["As", 0.125, 0.625, 0.1312], ["As", 0.375, 0.875, 0.1312], ["As", 0.625, 0.125, 0.1312], ["As", 0.875, 0.375, 0.1312], ["As", 0.625, 0.625, 0.1312], ["As", 0.875, 0.875, 0.1312], ["Ga", 0.9979, 0.9982, 0.0884], ["Ga", 0.2534, 0.246, 0.0864], ["Ga", 0.0007, 0.496, 0.0854], ["Ga", 0.2579, 0.7462, 0.0856], ["Ga", 0.496, 0.0029, 0.0886], ["Ga", 0.7544, 0.2546, 0.084], ["Ga", 0.5046, 0.4964, 0.0838], ["Ga", 0.758, 0.7461, 0.0883], ["As", 0.1169, 0.3571, 0.0429], ["As", 0.3797, 0.124, 0.0409], ["As", 0.1249, 0.8732, 0.0458], ["As", 0.3819, 0.6216, 0.0364], ["As", 0.6415, 0.3898, 0.0365], ["As", 0.8869, 0.1255, 0.0427], ["As", 0.6295, 0.8771, 0.0515], ["As", 0.8855, 0.6317, 0.0405], ["Ga", 0.0232, 0.218, 0.9892], ["Ga", 0.2227, 0.0149, 0.0012], ["Ga", 0.0407, 0.7268, 0.9972], ["Ga", 0.2367, 0.4835, 0.0011], ["Ga", 0.5291, 0.2383, 0.9996], ["Ga", 0.744, 0.0054, 0.0069], ["Ga", 0.5391, 0.7486, 0.0019], ["Ga", 0.7519, 0.5551, 0.9881], ["O", 0.6466, 0.5021, 0.6107], ["O", 0.6784, 0.9756, 0.9068], ["O", 0.2381, 0.4506, 0.7303], ["Al", 0.2599, 0.7597, 0.6577], ["O", 0.1158, 0.6354, 0.4636], ["Al", 0.3483, 0.9014, 0.5099], ["O", 0.9606, 0.0175, 0.9005], ["Er", 0.0552, 0.195, 0.7873], ["O", 0.1835, 0.6587, 0.9008], ["Al", 0.7658, 0.4678, 0.894], ["Al", 0.6768, 0.416, 0.512], ["O", 0.9026, 0.1654, 0.6274], ["O", 0.3536, 0.8107, 0.9021], ["Al", 0.8604, 0.8553, 0.5018], ["O", 0.7678, 0.524, 0.5368], ["Al", 0.8761, 0.0143, 0.638], ["O", 0.0377, 0.2119, 0.8574], ["O", 0.2405, 0.6285, 0.6833], ["O", 0.328, 0.2684, 0.4888], ["O", 0.4926, 0.9021, 0.4882], ["O", 0.8292, 0.1538, 0.5248], ["O", 0.817, 0.5123, 0.9407], ["O", 0.3492, 0.0284, 0.6122], ["Er", 0.6102, 0.3144, 0.6186], ["O", 0.0872, 0.4747, 0.8793], ["O", 0.7022, 0.9836, 0.7687], ["O", 0.0685, 0.0736, 0.7174], ["O", 0.2511, 0.0815, 0.8676], ["O", 0.8405, 0.847, 0.4479], ["Al", 0.6835, 0.818, 0.9306], ["Al", 0.47, 0.7818, 0.8687], ["O", 0.7156, 0.8777, 0.5217], ["O", 0.12, 0.5906, 0.9777], ["Er", 0.9468, 0.2778, 0.5037], ["O", 0.8009, 0.7999, 0.7251], ["Al", 0.3321, 0.5665, 0.7202], ["Al", 0.1498, 0.5277, 0.9275], ["O", 0.5372, 0.4681, 0.4942], ["O", 0.4805, 0.9239, 0.8457], ["O", 0.0573, 0.0236, 0.8122], ["O", 0.129, 0.8854, 0.8728], ["O", 0.1714, 0.7514, 0.6132], ["Al", 0.7536, 0.13, 0.7806], ["Er", 0.669, 0.9457, 0.8402], ["O", 0.829, 0.928, 0.5963], ["Al", 0.0275, 0.2021, 0.5956], ["O", 0.1642, 0.1421, 0.9709], ["O", 0.6623, 0.6851, 0.9714], ["O", 0.0468, 0.8135, 0.9484], ["O", 0.2466, 0.0207, 0.51], ["O", 0.6114, 0.448, 0.8872], ["O", 0.2856, 0.8827, 0.8017], ["Er", 0.1704, 0.964, 0.6109], ["Er", 0.959, 0.7636, 0.5984], ["O", 0.4076, 0.7994, 0.6444], ["Er", 0.2052, 0.6979, 0.5475], ["Al", 0.6856, 0.6105, 0.5744], ["O", 0.7164, 0.4495, 0.785], ["Al", 0.3322, 0.7331, 0.7974], ["Al", 0.85, 0.7138, 0.8589], ["Er", 0.0924, 0.8405, 0.8076], ["O", 0.6163, 0.0692, 0.5628], ["O", 0.4377, 0.2744, 0.7393], ["O", 0.6102, 0.6941, 0.6836], ["Al", 0.2909, 0.3086, 0.7392], ["O", 0.8775, 0.6271, 0.7668], ["O", 0.5321, 0.8591, 0.9587], ["O", 0.4852, 0.3963, 0.8029], ["O", 0.2607, 0.9077, 0.9597], ["Al", 0.111, 0.1893, 0.6853], ["O", 0.793, 0.675, 0.6076], ["Al", 0.0902, 0.0431, 0.8665], ["Al", 0.9973, 0.3618, 0.8578], ["O", 0.9427, 0.6139, 0.6816], ["Er", 0.5925, 0.377, 0.7421], ["Er", 0.3917, 0.3849, 0.5406], ["O", 0.1499, 0.417, 0.6281], ["O", 0.9983, 0.9199, 0.65], ["O", 0.9786, 0.4087, 0.8061], ["Al", 0.535, 0.3186, 0.9012], ["Er", 0.5802, 0.5385, 0.8279], ["O", 0.355, 0.8418, 0.5596], ["Er", 0.5043, 0.1105, 0.7198], ["O", 0.7688, 0.3431, 0.4764], ["O", 0.0818, 0.1008, 0.5577], ["O", 0.0282, 0.5827, 0.5686], ["Al", 0.121, 0.6135, 0.8526], ["O", 0.4089, 0.2839, 0.8702], ["Er", 0.8376, 0.2291, 0.6979], ["Al", 0.7621, 0.7354, 0.7739], ["O", 0.0884, 0.8651, 0.5558], ["O", 0.482, 0.5213, 0.7159], ["O", 0.5854, 0.8806, 0.6099], ["Al", 0.5558, 0.8214, 0.66], ["Al", 0.6895, 0.9401, 0.5734], ["O", 0.9948, 0.6953, 0.8428], ["Al", 0.7256, 0.937, 0.7182], ["Al", 0.9169, 0.5751, 0.5288], ["Al", 0.395, 0.267, 0.814], ["O", 0.4256, 0.1161, 0.801], ["O", 0.7983, 0.0329, 0.6844], ["O", 0.4362, 0.0635, 0.9284], ["O", 0.6134, 0.7554, 0.8842], ["Al", 0.854, 0.4981, 0.8003], ["O", 0.6248, 0.133, 0.471], ["O", 0.8828, 0.1889, 0.7608], ["O", 0.852, 0.3546, 0.8749], ["O", 0.6228, 0.6757, 0.7728], ["O", 0.7917, 0.5693, 0.8494], ["O", 0.2443, 0.2709, 0.7893], ["O", 0.7923, 0.8059, 0.8197], ["Al", 0.43, 0.9021, 0.6015], ["O", 0.5823, 0.693, 0.5475], ["O", 0.3852, 0.6978, 0.7468], ["O", 0.976, 0.9605, 0.4896], ["O", 0.041, 0.8159, 0.736], ["O", 0.213, 0.8973, 0.6767], ["O", 0.5141, 0.1916, 0.6604], ["O", 0.2715, 0.7845, 0.489], ["O", 0.6441, 0.2103, 0.9051], ["Al", 0.9343, 0.7106, 0.7235], ["O", 0.1329, 0.1507, 0.633], ["Al", 0.1197, 0.451, 0.5774], ["O", 0.1137, 0.2003, 0.4804], ["Al", 0.2262, 0.1794, 0.5206], ["O", 0.9035, 0.7294, 0.5276], ["Al", 0.5916, 0.0842, 0.9303], ["O", 0.7542, 0.1149, 0.8336], ["O", 0.6281, 0.3034, 0.5457], ["Al", 0.5972, 0.7817, 0.5049], ["O", 0.2384, 0.4147, 0.9475], ["O", 0.8058, 0.9052, 0.9678], ["Er", 0.3356, 0.2193, 0.6293], ["O", 0.2562, 0.2276, 0.6948], ["O", 0.4637, 0.293, 0.9503], ["O", 0.6301, 0.1093, 0.9829], ["O", 0.1991, 0.662, 0.8092], ["O", 0.5799, 0.9263, 0.6985], ["O", 0.4417, 0.3578, 0.603], ["O", 0.2714, 0.2486, 0.5651], ["Al", 0.4017, 0.916, 0.938], ["Al", 0.5333, 0.6624, 0.7303], ["O", 0.9248, 0.2395, 0.9483], ["O", 0.8315, 0.7854, 0.9052], ["O", 0.627, 0.6871, 0.4607], ["Al", 0.0782, 0.9282, 0.7], ["Al", 0.6773, 0.1613, 0.5262], ["Er", 0.7465, 0.5672, 0.6615], ["Al", 0.3525, 0.0065, 0.8302], ["Er", 0.0972, 0.4838, 0.6831], ["Al", 0.9218, 0.8925, 0.9299], ["O", 0.2456, 0.5079, 0.55], ["O", 0.7225, 0.3805, 0.681], ["O", 0.0166, 0.3083, 0.6974], ["O", 0.6643, 0.1968, 0.7403], ["Al", 0.0922, 0.9851, 0.5226], ["O", 0.4372, 0.6753, 0.8315], ["Er", 0.3014, 0.2085, 0.9203], ["O", 0.9644, 0.4734, 0.4914], ["Al", 0.19, 0.8142, 0.9158], ["Er", 0.8381, 0.1709, 0.8947], ["O", 0.0203, 0.331, 0.5643]]}, "definitions": "The barrier for holes is the channel's valence edge less the insulator's, and that for electrons is the insulator's conduction edge less the channel's. By our own rule, the glass's valence edge passes over one filled level for every 20 anions, which in oxides usually puts it 0.2 to 0.7 eV under the highest, and with nitrogen can put it further. Its conduction edge passes over up to as many empty levels that are spread over fewer than ten atoms.", "run_times": ["r²SCAN and HSE06 on the channel's crystal in our DFT code (8 atoms): 46 s on 16 vCPUs (Intel Xeon).", "melt, quench and vibrations of the glass with PET-MAD, 6 runs (115 atoms): 2,223 to 2,359 s each on 4 vCPUs (AMD EPYC).", "r²SCAN relaxation of the glass in our DFT code, 6 runs (115 atoms): 125 to 364 s each on 16 vCPUs (AMD EPYC, Intel Xeon).", "levels of the glass in our DFT code, once with HSE06 and twice with dielectric-dependent PBE0, 6 runs (115 atoms): 325 to 509 s each on 16 vCPUs (AMD EPYC, Intel Xeon).", "melt and quench of the insulator on the channel with PET-MAD, 10 runs (250 atoms): 1,013 to 1,496 s each on 16 vCPUs (AMD EPYC, Intel Xeon).", "r²SCAN relaxation of the stack in our DFT code, 10 runs (250 atoms): 264 to 833 s each on 16 vCPUs (AMD EPYC, Intel Xeon)."]}